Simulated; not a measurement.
{"formula": "CuFeCrO4", "space_group": "P4_122", "property": "magnetic ground state among collinear orders", "method": {"name": "r²SCAN+U (U = 3 eV on Cu, 2.5 eV on Fe and 1 eV on Cr)", "program": "dft", "known_error": "On oxides and halides with a U in our tests, it told rightly whether a magnet has a net moment or is an antiferromagnet in 158 of 184, missed measured ordered moments by 0.3 μB on average, and gave an order to 10 of 11 that really have none. Its competing phases and elements may have used any of our builds. Put on one zero, their energies agreed within 0.13 meV per atom in nine of ten, but about one magnetic run in fifty ended in another state."}, "notes": ["The moments are spins alone, and a site's is that within a sphere whose radius is about 0.4 of its atom's shortest bond.", "A label such as O1 counts that element's sites, in the structure's order.", "In our tests on ten oxides and oxychlorides of divalent Cu, the gap in r²SCAN with a U missed measured ones by 0.4 eV on average, and was from 1.0 too narrow to 0.4 too wide.", "Where Cu is beyond divalent, the gap and the moments can be false: r²SCAN with a U gave both to LaCuO₃, whose films are paramagnetic metals (Wang et al., arXiv:2504.07369, 2025)."], "caution": "Some of these results are doubtful; see the notes after them.", "values": {"magnetic_order": "ferrimagnetic", "kind_of_order_is_decided_in_this_method": true, "net_moment_μB_per_formula_unit": 1.0, "magnetisation_T": 0.16, "site_moments_μB": {"Cu": -0.68, "Fe": 3.72, "Cr": -2.33, "O1": 0.09, "O2": 0.05}, "list_of_orders": [{"order": "the ground state's order (spins opposed in none of the Cr–Cu pairs at 2.92 Å and all of the Cu–Fe pairs at 3.42 Å)", "energy_meV_per_magnetic_atom": -110}, {"order": "spins opposed in 1/4 of the Cr–Cu pairs at 2.92 Å and all of the Cu–Fe pairs at 3.42 Å", "energy_meV_per_magnetic_atom": -95}, {"order": "spins opposed in half of the Cr–Cu pairs at 2.92 Å and half of the Cu–Fe pairs at 3.42 Å", "energy_meV_per_magnetic_atom": -91}, {"order": "Cr opposed to Cu and Fe (spins opposed in all of the Cr–Cu pairs at 2.92 Å and none of the Cu–Fe pairs at 3.42 Å)", "energy_meV_per_magnetic_atom": -72}, {"order": "Cu opposed to Fe and Cr (spins opposed in all of the Cr–Cu pairs at 2.92 Å and all of the Cu–Fe pairs at 3.42 Å)", "energy_meV_per_magnetic_atom": -44}, {"order": "parallel spins", "energy_meV_per_magnetic_atom": 0}]}, "structure": {"cell": {"a": 5.807, "c": 8.614}, "sites": [["Cu", "4a", 0, 0.2459, 0], ["Fe", "4c", 0.2521, 0.2521, 0.375], ["Cr", "4b", 0.5, 0.2462, 0], ["O", "8d", 0.0202, 0.2551, 0.7396], ["O", "8d", 0.2551, 0.4854, 0.9857]], "relaxed_in": "r²SCAN+U (U = 3 eV on Cu, 2.5 eV on Fe and 1 eV on Cr)", "starting_structure": "a calculated one from the Open Quantum Materials Database"}, "ground_state": {"method": "r²SCAN+U", "program": "dft", "energy_above_hull_meV_per_atom": 25}, "notes_on_the_results": {"notes": ["By their coarse meshes of k-points, the list's energies can be several meV off.", "Spins are parallel out to 3.00 Å, and opposed in all of the Cr–Fe pairs at 3.41 Å and in all of the Cu–Fe pairs at 3.42 Å.", "This is the lowest state found from 66 collinear starts. The list's distances and energies, per Cu or Fe or Cr atom, are from rougher runs with fewer k-points, on the structure relaxed from parallel spins. With the two compared states relaxed and with the full k-points, this state lies 115 meV per Cu or Fe or Cr atom below parallel spins. The list leaves out further states, from −88 up.", "The electrons with a U may settle in several states, and this is the lowest that a search found in this cell."]}}